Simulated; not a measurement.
{"formula": "BaNiCrS3", "space_group": "Cmcm", "property": "Bader charges", "method": {"name": "r²SCAN, with Bader's analysis of the density", "program": "our DFT code", "known_error": "In our tests on over 100 crystals, our DFT code's and VASP's mean charges of an element differed by 0.01 e in the median, and by about 0.3 e at most, in perchlorates, where our DFT code's match a calculation with all the electrons."}, "notes": ["A Bader charge is not an oxidation state: in a salt it's usually smaller, and in an alloy it also counts how the atoms share the space.", "Our own script averages the atoms' charges, and gives any maximum of the density on a bond between two like atoms of a non-metal or metalloid to those atoms.", "Electrons between the atoms, as in an electride, count as an atom's unless the density has a maximum there.", "The remaining notes are on the crystal's structure and ground state.", "Without a U, r²SCAN can turn an insulating sulfide or selenide with moments into a metal, as r²SCAN did GaV₄S₈ in our tests, though most such metals had no gap in HSE06 either.", "r²SCAN can give a metal moments that are too large, or that the real one lacks, and can choose the wrong order."], "structure": {"cell": {"a": 3.816, "b": 13.242, "c": 9.472}, "sites": [["Ba", "4c", 0, 0.2527, 0.25], ["Ni", "4c", 0, 0.5269, 0.25], ["Cr", "4a", 0, 0, 0], ["S", "4c", 0, 0.938, 0.25], ["S", "8f", 0, 0.3814, 0.5525]], "relaxed_in": "r²SCAN", "starting_structure": "a calculated one from the Alexandria database"}, "values": {"mean_charges_e": {"Ba": 1.45, "Ni": 0.52, "Cr": 1.35, "S": -1.11}, "mean_basin_volumes_Å3": {"Ba": 24.9, "Ni": 11.5, "Cr": 10.5, "S": 24.3}}, "ground_state": {"method": "r²SCAN", "program": "our DFT code", "energy_above_hull_meV_per_atom": 73, "magnetic_order": "ferrimagnetic"}, "run_times": {"this_property": ["Our DFT code, r²SCAN single point with Bader charges (12 atoms, 432 k-points, spin-polarised): 50 s on 16 vCPUs (AMD EPYC)."]}}